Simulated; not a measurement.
{"formula": "IrAs3", "space_group": "Im-3", "property": "relaxed structure and ground state", "method": {"name": "BEEF-vdW", "program": "VASP 6.6.1", "in_general": "The crystal is relaxed with density functional theory in VASP, a plane-wave PAW code, using BEEF-vdW, a nonlocal van der Waals functional that was trained on molecules, solids and surfaces, with spin. DFT starts from a learned potential's guess (PET-MAD or PET-OMat) where that lies near the starting structure, and from the starting structure too where the guess goes far. A few collinear magnetic orders are tried wherever a moment survives, and the relaxation keeps the starting symmetry unless such an order lowers it. All this is at 0 K, for perfectly ordered crystals, without zero-point energy, spin–orbit coupling or a Hubbard U. VASP gives the energies, forces and stresses, and our own optimiser moves the atoms and the cell, with the stress corrected for the finite cutoff."}, "structure": {"cell": {"a": 8.628}, "sites": [["Ir", "8c", 0.25, 0.25, 0.25], ["As", "24g", 0, 0.1454, 0.3483]], "relaxed_in": "BEEF-vdW", "starting_structure": "a measured one from the Crystallography Open Database", "before_relaxation": {"space_group": "Im-3", "cell": {"a": 8.467}, "sites": [["Ir", "8c", 0.25, 0.25, 0.25], ["As", "24g", 0, 0.1454, 0.3477]]}}, "values": {"volume_Å3_per_atom": 20.07, "density_g_per_cm3": 8.63, "formation_energy_eV_per_atom": -0.339, "band_gap_eV": 0.0, "magnetic_order": "none"}, "measured": ["Measured at an unlisted temperature: a = 8.467 Å (Acta Chemica Scandinavica A 28, 99, 1974; COD 9016517). The relaxed volume is 5.8% larger. In the measured cell, the relaxed fractional coordinates put every atom within 0.01 Å of its measured place."], "notes_on_the_results": {"notes": ["Relaxed IrAs₃: space group Im-3, 16 atoms in the primitive cell, 20.07 Å³ per atom, 8.63 g/cm³", "Neighbours: Ir has 6 As at 2.49 Å [IrAs₆ octahedron, angles 84 to 96°]. As has 2 Ir at 2.49 Å and 2 As at 2.51 and 2.62 Å.", "Formation energy: −0.339 eV per atom, from fcc Ir (space group Fm-3m) and grey As (space group R-3m).", "Magnetism: no moments survive from a start with parallel spins.", "Band gap (BEEF-vdW): none, or under 0.05 eV, as the valence and conduction bands touch or nearly do. They are at most 0.01 eV apart, and the search goes no further. The density of states at the Fermi level, averaged over about 0.1 eV, is under 0.02 per eV per atom."]}, "run_times": {"this_calculation": ["VASP, BEEF-vdW single point, 2 runs (16 atoms): 72 s (6×6×6 k-mesh) and 92 s (3×3×3 k-mesh, spin-polarised, light settings) on 32 vCPUs.", "The learned potential PET-OMat, finite-difference Hessian to precondition DFT's relaxation (16 atoms): 8 s on 4 vCPUs (AMD EPYC).", "VASP, BEEF-vdW relaxation (16 atoms, 4×4×4 k-mesh, 3 steps): 4.1 min on 32 vCPUs (AMD EPYC).", "VASP, BEEF-vdW single point with band energies (16 atoms, 6×6×6 k-mesh, bands at 126 k-points): 5.8 min on 32 vCPUs (Intel Xeon).", "Together these used 6.7 vCPU-hours."]}}